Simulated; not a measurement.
{"series": "Scattering at Ru(10-11), ending in Ru that lies 0.34 Å above the next layer, with roughness on the atoms' scale", "what_changes": "the roughness", "about": "These values are gathered from the members' own records, and the series may have further members that aren't given here. A pair of members is compared in the methods that have both. The methods disagree on it if two put it in opposite orders, each by more than any stated margin, and it's otherwise too close to tell if one is within that margin. Signs are counted likewise. A percentage is null where the mean size is within the margin. Agreement between methods doesn't show that they're right.", "quantities": [{"quantity": "drift_lost", "methods_and_checks": ["Plane-wave PAW DFT in the DFT code gave the probabilities with which the face reflects each Bloch state at the Fermi level of a half-infinite crystal into each other one. Boltzmann's equation then gave what that costs a current along the face, with the crystal's own band velocities and one mean free path for all states. Nothing is fitted. Structures were relaxed in r²SCAN (with rVV10 under a sheet), in cells about 1 nm wide, but for steps and ordered layers. A learned potential first relaxed any defects and roughness, and annealed or melted any cover that was laid at random, which may have ordered. All methods share those structures. Faces and their endings were chosen by their geometry, and not by their energies. drift_lost is 0 for a face that keeps every electron's velocity along it, and 1 for a diffuse one, and it passes 1 where electrons are turned back. One minus it is the specularity that gives a thick film the same resistivity under Fuchs' boundary condition on this crystal's own Fermi surface. That isn't the one that the free-electron formula would fit, nor the share that keeps its wavevector. The added resistivity times the thickness is for one such face on a film that is much thicker than the mean free path, and doesn't depend on that path. Both are means over the current's directions in the face, unless one is named. A point defect's cross-section is the rise in drift_lost over the flat bare face's, times the area for each defect. The atoms are frozen. Left out are roughness on scales beyond the cell, any conduction by surface states or by a covering layer itself, collisions while an electron lingers at the face, and a thin film's own quantised bands. This method missed its lab check. The main method differed from 14 measured rises in resistivity of thin single-crystal films, of 6 elemental metals, by a factor of 1.8 on average (all too low), with a guessed roughness or cover and the other face diffuse. In the one magnet it was over fourfold too low. It differed from 12 measured effects of covering or roughening a face by a factor of 2.0 on average, and on differences between one metal's covers did hardly better than predicting none. Nearly all of those measurements are from one laboratory. No compound has a firm check. Earlier calculations of scattering at faces missed too. For adsorbates in eight small cells, a cutoff of 570 eV, a thicker slab and a denser self-consistent mesh each moved drift_lost by at most 1.5%, four times the summed k-points by at most 3% (but one bare face's by 7%), and a deeper and finer relaxation by at most 6%. Cells 1.5 times as wide moved it by at most 3% for four rough faces and by +13% for an oxidised one, and raised four lone adsorbates' cross-sections by 0 to 23%. A smearing of 0.2 eV can itself change a face's reflections. Quantum wave packets, in tight-binding models fitted to DFT, were run on wide unrelaxed films 4 to 10 nm thick, with a lifetime of 15 fs. Their rise over the bulk's resistivity was the following multiple of this model's for the same finite film: 1.07 to 1.4 for rough Cu(111) and Cu(100), 1.4 to 1.6 for rough Rh(111), 1.6 to 2.4 for rough Mo(100), 0.8 to 0.9 for flat Cu(111), 1.2 to 1.3 for flat Rh(111), and 1.6 to 1.9 for flat Mo(100). On flat Cu(100) they gave a rise of 2 to 4%, where this model gives under 0.5%."], "members": [{"member": "flat and bare", "r²SCAN": 0.522, "PBEsol": 0.519, "LAK": 0.525}, {"member": "half of a further layer, on random sites", "note": "A whole layer of the conductor is 2.05 Å thick.", "r²SCAN": 0.88, "PBEsol": 0.882, "LAK": 0.883}, {"member": "half of a further layer, as a strip between two straight steps", "note": "A whole layer of the conductor is 2.05 Å thick. Its steps are about 14.6 Å apart.", "r²SCAN": 0.652, "PBEsol": 0.651, "LAK": 0.649}], "agreement": {"margin": 0.02, "all methods": {"on_each_member's_sign": {"agree": 3, "disagree": 0}, "on_each_pair's_order": {"agree": 3, "disagree": 0}}, "PBEsol against r²SCAN": {"on_each_member's_sign": {"agree": 3, "disagree": 0}, "on_each_pair's_order": {"agree": 3, "disagree": 0}, "mean_difference": -0.000667, "mean_absolute_difference_as_percent_of_the_mean_size": 0.3, "mean_absolute_difference_in_changes_between_members_as_percent_of_their_mean_size": 1.4}, "LAK against r²SCAN": {"on_each_member's_sign": {"agree": 3, "disagree": 0}, "on_each_pair's_order": {"agree": 3, "disagree": 0}, "mean_difference": 0.001, "mean_absolute_difference_as_percent_of_the_mean_size": 0.4, "mean_absolute_difference_in_changes_between_members_as_percent_of_their_mean_size": 1.7}}}]}